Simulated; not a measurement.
{"formula": "Pt7BiSb2", "space_group": "I4/mmm", "property": "optical response and colour of a metal", "method": {"name": "r²SCAN", "program": "dft", "known_error": "In our tests on 21 metals, its reflectance near 633 nm missed the measured one by 4 percentage points in the median, but by 19 to 28 in copper, TiN and AuAl₂, and in an earlier test by 38 in VN."}, "notes": ["The spectrum is that of independent particles, without local fields or spin–orbit coupling. The free electrons' damping isn't calculated, but taken as 0.1 eV. The transitions between bands are smeared by 0.1 eV, and their lifetimes, which would smooth peaks and dips, are left out.", "A reflectance is a flat surface's at normal incidence, and the colour is that of its mirror reflection in daylight. They and ε are means over polarisations. The film is free-standing and has that mean ε, and the sunlight is AM1.5G. The sphere is far smaller than the wavelength, and a value for a range is a mean over photon energy.", "The lowest plasmon is taken as the first energy at which ε₁ rises through zero with an ε₂ under 2, or under 5 if that zero is sharp. The strongest peak of energy loss can lie far higher. Over 8 eV ε₁ often grazes zero, so the plasmon can be many eV wide, and another zero could have counted. Its energy hasn't been tested against measurement."], "values": {"unscreened_plasma_energy_of_free_electrons_eV": 3.64, "least_unscreened_plasma_energy_over_polarisations_eV": 3.38, "polarisation_of_plasmon_and_onset": "none, as they are those of the mean ε", "lowest_plasmon_eV": 20.69, "interband_onset_eV": null, "reflectance_percent": {"450 nm": 56, "550 nm": 62, "633 nm": 60, "650 nm": 61}, "permittivity_at_633_nm": {"ε1": -4.0, "ε2": 24}, "interband_ε2": {"0.5 eV": 74, "0.75 eV": 73, "1 eV": 61, "1.25 eV": 47, "1.5 eV": 37, "2 eV": 24, "3 eV": 17, "5 eV": 7.6}, "plasmonic_quality_−ε1/ε2_at_633_nm": 0.16, "colour_CIELAB": {"L*": 83, "a*": -3, "b*": 4, "C*": 5}, "sunlight_absorbed_by_an_opaque_piece_percent": 36, "daylight_through_a_10_nm_film_percent": 18, "width_of_hyperbolic_range_eV": 0.0, "absorption_of_a_small_sphere_in_water_um2_per_um3": {"400 to 700 nm": 13, "700 to 1350 nm": 3.4}, "mean_interband_ε2_from_800_to_2500_nm": 59}, "structure": {"cell": {"a": 3.975, "c": 23.687}, "sites": [["Pt", "2a", 0, 0, 0], ["Pt", "4d", 0, 0.5, 0.25], ["Pt", "8g", 0, 0.5, 0.0956], ["Bi", "2b", 0, 0, 0.5], ["Sb", "4e", 0, 0, 0.1709]], "relaxed_in": "r²SCAN", "starting_structure": "a calculated one from the Alexandria database"}, "ground_state": {"method": "r²SCAN", "program": "dft", "energy_above_hull_meV_per_atom": 65, "magnetic_order": "none"}, "notes_on_the_results": {"notes": ["The free electrons' plasma energy is 3.64 eV (3.8 across c and 3.4 along c). The mean ε₁ first rises through zero at 0.40 eV, but with an ε₂ of 87 that is too damped to count as a plasmon. The lowest zero that is sharp, or has little loss, is the plasmon at 20.69 eV.", "Up to 8 eV, the mean ε₂ of the transitions between bands has a local peak of 81 at 0.6 eV. It is already over 1 at 0.3 eV, the lowest energy that is looked at, so no onset is given. A clear window, in which it stays under 1 just above the plasmon, is looked for only where the plasmon lies under 5 eV.", "At 633 nm, by axis, ε is 2.6 + 23i across c and −17 + 26i along c. Depending on the polarisation, it reflects 54% across c and 72% along c, a contrast of 17 points by the unrounded values.", "The absorption of a small sphere of it in water has no strong, clear peak between 0.5 and 5 eV, but rises to 66 μm² per μm³ by 5 eV. The sphere's plasmon needs ε₁ near −3.5 and a small ε₂.", "From 0.76 eV to 1.36 eV, ε₁ is negative for one polarisation and positive for another, and that is the widest of several such stretches. But to count as hyperbolic it has to be larger in size than ε₂ in both, and no such range is 0.05 eV wide. Within that stretch it comes nearest at 0.97 eV, where ε is 18 + 48i across c and −36 + 94i along c."]}, "run_times": {"this_property": ["r²SCAN single point with independent-particle optics (10 atoms, 324 k-points, 162-point k-mesh for the optics, 176 bands, k·p interpolation between the k-points): 1.9 min on 4 vCPUs (AMD EPYC)."]}}